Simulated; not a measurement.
{"material": "amorphous As₃₈In₁₂Te₅₀", "nominal_atomic_percent": {"As": 38.0, "In": 12.0, "Te": 50.0}, "how_its_cells_were_made": "A learned potential (a NEP) cooled 6 melts of about 100 atoms (starting temperature 1200 K) at 0.7 K/ps, under 0.3 GPa, and another, PET-MAD, annealed them. VASP, in r²SCAN+rVV10 without spin, then relaxed each glass's atoms and volume at 0 K. The melts were cooled under a load, which was chosen to bring six trial glasses near their measured densities. So fast a quench leaves more disorder than a real glass has, and the composition may really crystallise or unmix.", "cells": 6, "density": {"method": "The volume that VASP's r²SCAN+rVV10 gave after the learned potential's quench.", "known_error": "It was about 4% under the measured density in 32 chalcogenide glasses and films.", "g_per_cm3": 5.45}, "thermal_conductivity": {"method": "Calculated by the harmonic theory of Allen and Feldman, in r²SCAN+rVV10 without spin, by our plane-wave PAW DFT code. That relaxed each cell's atoms again at its volume, to 0.003 eV/Å, and found its force constants by perturbation theory, at 300 eV and Γ. They were interpolated to 4×4×4 wavevectors, with the long-ranged forces of the Born charges. Those forces are left out in cell 5, where the filled and empty levels at that k-point, which may be a defect's, lie within 0.5 eV, and the levels there are smeared by 0.05 eV. A mode's diffusivity sums its couplings to the others by the heat flux, and we gave that sum's delta function a Gaussian's standard deviation of 0.31 to 0.33 meV, which is four spacings of the lower half of the modes. The modes have Bose–Einstein statistics, and the structure is frozen at every temperature. Anharmonicity, the long free paths of sound waves, any electrons' heat and a film's interfaces are left out.", "known_error": "It usually reads low, and it failed its check on changes. For about 35 chalcogenide glasses and films at room temperature, it gave a median of about 0.75 of the measured value, and 0.6 to 1.15 for eight in ten. Most bulk selenides read about 0.7, as did Ge₂Sb₂Te₅, the best-measured film, while one laboratory's films and two Te-rich glasses mostly read high. It followed the changes among bulk Ge–Ga–Se glasses, but among like tellurides it did worse than assuming none. Other temperatures are unchecked, and many such glasses soften or crystallise below 600 K.", "numerical_tests": "In tests on about ten chalcogenide cells, another k-point moved the value at 300 K by up to 4%, and the recommended 500 eV by about 1% at most. Leaving out the Born charges' forces lowered it by 2 to 6%. VASP's force constants, with our own sum, gave 7% more in one cell. Twice the atoms moved GeSe₂'s by −1 ± 3%.", "at_300_k_w_per_m_k": 0.132, "its_standard_error_over_the_cells": 0.002, "by_cell_at_300_k_w_per_m_k": {"1": 0.14, "2": 0.126, "3": 0.13, "4": 0.133, "5": 0.131, "6": 0.133}, "thermal_diffusivity_at_300_k_mm2_per_s": 0.107, "by_temperature_w_per_m_k": {"100 K": 0.124, "150 K": 0.129, "200 K": 0.131, "250 K": 0.132, "300 K": 0.132, "400 K": 0.133, "500 K": 0.133, "600 K": 0.133}}, "minimum_thermal_conductivity": {"method": "Cahill and Pohl's formula, for comparison, with the speeds of sound from Voigt's averages of VASP's r²SCAN+rVV10 elastic constants. For those a learned potential proposed how the ions follow a strain.", "known_error": "It reads high. For about 35 chalcogenides, the value at 300 K was a median 1.3 times the measured one, and 1.1 to 2.1 for eight in ten. Such cells' Young's moduli average about 14% under the measured ones, so the speeds are probably a little low.", "longitudinal_and_transverse_speeds_km_per_s": [2.36, 1.27], "at_300_k_w_per_m_k": 0.26, "at_high_temperature_w_per_m_k": 0.27}, "thermodynamics": {"method": "Our harmonic sums over the same r²SCAN+rVV10 modes of our DFT code, at constant volume.", "known_error": "They weren't checked against measurements. They leave out anharmonicity, expansion, the glass transition and the configurational entropy.", "heat_capacity_j_per_g_k": {"100 K": 0.183, "150 K": 0.208, "200 K": 0.219, "250 K": 0.224, "300 K": 0.228, "400 K": 0.231, "500 K": 0.232, "600 K": 0.233}, "vibrational_entropy_at_300_k_j_per_k_and_mole_of_atoms": 46.1, "zero_point_energy_mev_per_atom": 21.1}, "vibrations": {"method": "Our sums over the same harmonic r²SCAN+rVV10 modes and Allen–Feldman diffusivities of our DFT code, with the cells pooled. A participation ratio is 1 where all atoms share a mode's energy equally.", "known_error": "They weren't checked against measurements. In four cells of various glasses, VASP's wavenumbers agreed within about 5 cm⁻¹ (root mean square). So small a cell describes the lowest band poorly, and overstates a localised mode's participation ratio.", "columns": ["per cent of the modes", "their mean diffusivity in mm²/s", "per cent of the conductivity at 300 K", "their mean participation ratio at Γ", "per cent of the infrared intensity at Γ, by the Born charges of cells 1, 2, 3, 4 and 6"], "by_wavenumber_per_cm": {"0 to 20": [2.9, 0.455, 12.8, 0.38, 0.7], "20 to 40": [11.4, 0.267, 29.3, 0.46, 4.2], "40 to 60": [14.9, 0.184, 26.5, 0.45, 7.3], "60 to 80": [12.8, 0.123, 15.1, 0.41, 7.5], "80 to 100": [9.1, 0.067, 5.8, 0.32, 6.7], "100 to 120": [7.3, 0.047, 3.2, 0.24, 10.6], "120 to 140": [5.2, 0.027, 1.3, 0.15, 12.0], "140 to 160": [5.3, 0.022, 1.1, 0.11, 15.2], "160 to 180": [7.2, 0.023, 1.5, 0.12, 15.8], "180 to 200": [8.8, 0.022, 1.7, 0.13, 10.1], "200 to 220": [8.1, 0.017, 1.3, 0.11, 6.8], "220 to 240": [4.9, 0.007, 0.3, 0.06, 1.9], "240 to 260": [1.9, 0.004, 0.1, 0.05, 1.0], "260 to 280": [0.2, 0.001, 0.0, 0.04, 0.0]}}, "dielectric_response": {"method": "Perturbation theory in r²SCAN+rVV10 by our DFT code, on one shifted k-point, with the ions' part from the harmonic modes at Γ. One soft mode can dominate that part in a cell, so these are medians over cells 1, 2, 3, 4 and 6.", "known_error": "These weren't checked against measurements, and defect levels in a quenched cell's gap can inflate them. In 99 chalcogenide cells the electronic constant was a median 6% above that of a method in VASP, and the static one 9%. In cells 1, 2, 3, 4 and 6, the program warned that the k-points may be too few for this response.", "electronic_dielectric_constant": 15.3, "static_dielectric_constant": 25.1, "mean_born_charges_e": {"As": 0.7, "In": 3.03, "Te": -1.23}}, "run_times": ["r²SCAN+rVV10 relaxation, perturbation theory with a field and Allen–Feldman sums in our DFT code, 5 runs (100 atoms): 1,092 to 2,824 s each on 16 vCPUs (AMD EPYC).", "r²SCAN+rVV10 relaxation, perturbation theory and Allen–Feldman sums in our DFT code (100 atoms): 2,531 s on 16 vCPUs (AMD EPYC)."]}